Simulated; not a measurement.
{"formula": "Ti2Ni2In", "space_group": "P4/mbm", "property": "Bader charges", "method": {"name": "r²SCAN, with Bader's analysis of the density", "program": "our DFT code", "known_error": "In our tests on over 100 crystals, our DFT code's and VASP's mean charges of an element differed by 0.01 e in the median, and by about 0.3 e at most, in perchlorates, where our DFT code's match a calculation with all the electrons."}, "notes": ["A Bader charge is not an oxidation state: in a salt it's usually smaller, and in an alloy it also counts how the atoms share the space.", "Our own script averages the atoms' charges, and gives any maximum of the density on a bond between two like atoms of a non-metal or metalloid to those atoms.", "Electrons between the atoms, as in an electride, count as an atom's unless the density has a maximum there."], "structure": {"cell": {"a": 6.933, "c": 3.065}, "sites": [["Ti", "4g", 0.164, 0.664, 0], ["Ni", "4h", 0.3738, 0.8738, 0.5], ["In", "2b", 0, 0, 0.5]], "relaxed_in": "r²SCAN", "starting_structure": "a calculated one from the Alexandria database"}, "values": {"mean_charges_e": {"Ti": 1.37, "Ni": -1.21, "In": -0.31}, "mean_basin_volumes_Å3": {"Ti": 10.3, "Ni": 16.4, "In": 20.3}}, "ground_state": {"method": "r²SCAN", "program": "our DFT code", "energy_above_hull_meV_per_atom": 0, "magnetic_order": "none"}, "run_times": {"this_property": ["Our DFT code, r²SCAN single point with Bader charges (10 atoms, 550 k-points): 36 s on 4 vCPUs (AMD EPYC)."]}}